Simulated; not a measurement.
{"material": "amorphous SiO₂/largely crystalline HfO₂ with an oxide layer of Th", "family": "dipole layers between amorphous silica and largely crystalline hafnia", "design": {"dopant": "Th", "codopant": null, "share": 50}, "added_cations_1e14_per_cm2": {"Th": 7.26}, "method": "Learned potentials made this structure. NEP89 quenched the two films, and PET-MAD relaxed them, and then, with every mass set to 25 u, melted the middle of the stack at 5000 K, held it at 3200 K for 4.5 ps, cooled it to 1400 K in 9 ps and then to 100 K, and relaxed it. r²SCAN at 500 eV (PAW, Γ point, dipole correction) then relaxed it for up to 12 steps, towards 0.12 eV/Å. Atoms tagged 0 stayed where the potentials put them, and those tagged 2 moved as one body. The undoped stacks' and crystalline oxides' values were calculated beforehand in the DFT code, with the same PAW files. A threshold shift is the vacuum step of a blank, which is the same stack with a layer of HfO₂, less this stack's.", "check_against_measurements": "This method missed its check: for six elements, differences between mean shifts were 0.32 V off, where 0.25 was allowed and predicting no change gives 0.44. That supports a large change's direction, and not its size. The other quantities are unchecked. No measured shift was compared for Th.", "limits": "There is no silicon channel, gate metal or fixed charge, and the layer was put at the interface by hand. The potentials have no explicit long-range electrostatics. PET-MAD's energies favour large dipoles more than r²SCAN's do, so it probably exaggerates differences between layers. The slab's free faces can set its gap. The melt's height is fixed by an assumed volume for each oxide, which the added thickness mostly repeats.", "note": "This is one small glass. Its step scatters from glass to glass by 0.6 to 1.2 V, depending on the layer, so only the mean of many is a prediction. A state's shares are as the DFT code divides it among the atoms, and another division would give other shares.", "zero_of_the_shifts": "The blank only adds HfO₂ to HfO₂, which should shift nothing, yet its vacuum step lies 0.26 ± 0.05 V from that of the stack with no layer, for an unknown cause. So the zero of these shifts is unsure by about that much, and those from the blank were mostly more negative than the measured ones.", "threshold_shift_of_all_cells_V": {"mean": -0.469, "standard_error": 0.066, "cells": 127, "mean_from_the_stack_with_no_layer": -0.197}, "r2SCAN": {"vacuum_step_hafnia_less_silica_eV": -1.01, "slab_gap_eV": 4.303, "highest_filled_state_shares": {"O": 0.94, "Si": 0.0, "Hf": 0.03, "Th": 0.02}, "lowest_empty_state_shares": {"O": 0.39, "Si": 0.0, "Hf": 0.6, "Th": 0.0}, "threshold_shift_V": 0.236, "largest_force_left_eV_per_angstrom": 0.428, "dopants": {"Th": {"effective_coordination_number": 5.98, "oxygen_bond_angstrom": 2.366, "share_of_its_oxygens_on_Si": 0.53, "share_of_its_oxygens_on_Hf": 0.53}}, "Si_O_Si_bridges": 38, "oxygens_on_one_Si": 20, "O_O_bonds": 0}, "structure_from_the_learned_potentials": {"cell_angstrom": [10.5, 10.5, 30.0], "elements": "O O O O O O Si O O O O Si O Si O O O O O O Si Si O O O Si O O Si Si O O Si O O O Si Si O O O Si O Si O Si O O O O O Si Si Si O O Si Si O Si O Si O Si O O O Si O O O Si O O O Hf O O O Hf Hf Hf O O O Hf Hf O O O O O O O O O O O Hf O O Hf O Hf O Hf O O Hf Hf O O Hf O O Hf Hf Hf O O O O O Hf Hf Hf O O O O O O Hf O O O Hf Hf O O Hf Hf O O Th O Th Th O O O O Th O Th O O O O O O O O Th Th Th O O", "tags": "100011010110110101000100011010111101001101001011100110001101101100100010121122221211212212122221111112212112212121122112222121111212211211122212111111111111111111111111", "positions_angstrom": [[0.27, 5.561, 13.101], [0.661, 9.747, 8.356], [6.392, 0.08, 6.091], [7.056, 6.276, 7.981], [10.288, 2.68, 11.996], [6.655, 4.283, 9.799], [3.548, 4.322, 8.603], [1.092, 8.099, 12.956], [1.014, 5.761, 5.733], [1.19, 9.779, 10.963], [2.939, 9.947, 12.942], [2.032, 4.522, 6.032], [5.23, 5.159, 11.687], [6.166, 8.844, 10.004], [0.21, 8.219, 6.238], [8.95, 2.274, 9.734], [8.786, 9.761, 7.081], [3.562, 5.472, 9.734], [6.623, 9.384, 8.505], [3.448, 2.837, 9.25], [7.683, 5.137, 8.912], [2.495, 3.192, 17.326], [4.848, 4.446, 7.634], [6.923, 8.059, 6.156], [3.56, 4.6, 5.38], [10.339, 5.779, 9.633], [7.43, 1.34, 17.067], [0.083, 6.417, 8.145], [1.452, 0.038, 9.567], [8.781, 2.547, 8.105], [5.381, 9.943, 10.894], [3.271, 7.441, 15.985], [0.099, 6.98, 12.351], [3.641, 7.07, 11.995], [0.452, 0.403, 5.978], [3.007, 4.898, 14.333], [10.4, 6.648, 6.534], [6.131, 1.59, 6.659], [5.199, 9.489, 14.498], [7.584, 9.96, 13.052], [1.228, 3.154, 5.583], [2.628, 8.126, 17.27], [7.602, 1.926, 7.218], [0.953, 1.858, 6.544], [0.437, 6.761, 10.771], [5.069, 4.354, 6.027], [8.744, 5.803, 9.927], [5.328, 7.414, 9.979], [6.098, 2.467, 11.644], [2.431, 1.623, 7.154], [10.278, 2.245, 7.598], [1.43, 9.635, 12.571], [10.438, 2.712, 10.381], [3.51, 1.493, 8.346], [5.62, 2.829, 5.707], [5.017, 1.381, 7.812], [7.686, 8.438, 12.443], [6.37, 4.045, 11.383], [8.871, 6.285, 6.048], [4.435, 6.331, 10.813], [0.97, 1.573, 9.855], [7.275, 6.494, 6.389], [7.609, 4.307, 12.431], [10.16, 0.026, 14.911], [2.263, 4.556, 7.644], [8.531, 4.134, 7.974], [7.538, 8.493, 10.83], [10.399, 9.663, 6.911], [6.222, 5.468, 5.634], [3.064, 0.186, 9.155], [0.411, 0.753, 16.143], [7.186, 9.444, 6.97], [2.284, 9.882, 19.849], [4.101, 10.254, 24.607], [5.835, 6.703, 18.82], [7.538, 0.28, 18.902], [9.337, 2.607, 22.606], [7.597, 7.814, 24.562], [7.603, 10.256, 24.61], [5.848, 3.855, 24.19], [5.624, 2.68, 20.515], [7.6, 1.196, 23.085], [7.626, 4.621, 16.679], [8.961, 6.868, 18.604], [4.099, 2.561, 24.557], [2.211, 2.806, 20.502], [4.103, 6.441, 23.084], [9.35, 0.077, 22.796], [0.634, 3.934, 20.421], [4.098, 5.004, 24.616], [8.721, 3.919, 19.024], [2.343, 2.601, 22.605], [0.604, 5.0, 24.62], [9.345, 7.855, 22.604], [5.852, 0.078, 22.793], [7.58, 1.718, 20.82], [5.65, 5.231, 14.652], [5.942, 9.682, 18.045], [4.214, 5.448, 19.288], [7.602, 6.551, 20.959], [2.967, 7.256, 18.666], [5.853, 9.106, 24.182], [5.846, 2.604, 22.602], [7.508, 5.391, 18.486], [7.598, 5.005, 24.619], [9.542, 2.712, 20.467], [9.42, 1.464, 18.828], [0.594, 2.558, 24.56], [9.347, 3.855, 24.194], [6.071, 7.91, 20.434], [5.852, 5.325, 22.8], [4.494, 9.127, 20.436], [7.6, 6.444, 23.09], [6.116, 2.054, 14.288], [3.91, 3.966, 20.666], [2.354, 9.103, 24.183], [0.604, 6.438, 23.087], [4.59, 3.454, 14.697], [4.055, 6.654, 20.941], [2.359, 7.85, 22.598], [7.593, 2.562, 24.563], [4.107, 7.811, 24.555], [9.352, 5.328, 22.808], [2.451, 8.051, 20.528], [4.1, 1.192, 23.082], [9.35, 7.743, 20.45], [7.588, 9.164, 20.279], [8.734, 9.606, 17.633], [0.644, 1.437, 20.929], [0.609, 7.809, 24.554], [5.942, 4.246, 19.247], [2.352, 5.323, 22.797], [9.351, 9.107, 24.188], [2.815, 4.479, 18.255], [3.996, 1.403, 20.891], [0.602, 10.25, 24.613], [9.504, 7.737, 16.761], [4.214, 10.481, 19.025], [5.7, 1.393, 19.041], [2.348, 0.075, 22.794], [0.599, 1.19, 23.087], [2.35, 3.854, 24.19], [10.234, 9.348, 19.947], [5.853, 7.853, 22.598], [0.673, 10.492, 18.368], [3.126, 9.681, 17.462], [7.98, 5.725, 14.493], [4.827, 0.547, 12.765], [1.152, 3.38, 16.396], [8.792, 0.963, 14.854], [0.98, 8.285, 17.298], [0.348, 4.222, 9.868], [9.057, 2.749, 16.751], [6.638, 7.448, 13.231], [1.212, 3.799, 14.005], [3.804, 2.904, 16.415], [0.705, 6.969, 20.907], [9.597, 9.056, 15.168], [9.789, 6.119, 15.707], [9.229, 3.517, 14.528], [2.337, 1.972, 18.501], [7.54, 7.583, 16.002], [0.428, 0.113, 13.462], [8.156, 2.096, 12.971], [4.38, 7.129, 14.078], [7.027, 9.828, 15.76], [3.387, 2.398, 13.5], [9.07, 7.515, 12.691]]}, "structure_after_r2SCAN": {"cell_angstrom": [10.5, 10.5, 30.0], "elements": "O O O O O O Si O O O O Si O Si O O O O O O Si Si O O O Si O O Si Si O O Si O O O Si Si O O O Si O Si O Si O O O O O Si Si Si O O Si Si O Si O Si O Si O O O Si O O O Si O O O Hf O O O Hf Hf Hf O O O Hf Hf O O O O O O O O O O O Hf O O Hf O Hf O Hf O O Hf Hf O O Hf O O Hf Hf Hf O O O O O Hf Hf Hf O O O O O O Hf O O O Hf Hf O O Hf Hf O O Th O Th Th O O O O Th O Th O O O O O O O O Th Th Th O O", "tags": "100011010110110101000100011010111101001101001011100110001101101100100010121122221211212212122221111112212112212121122112222121111212211211122212111111111111111111111111", "positions_angstrom": [[0.335, 5.459, 12.938], [0.661, 9.747, 8.356], [6.392, 0.08, 6.091], [7.056, 6.276, 7.981], [10.37, 2.653, 11.944], [6.621, 4.29, 9.752], [3.548, 4.322, 8.603], [1.197, 7.998, 12.926], [1.014, 5.761, 5.733], [1.281, 9.682, 10.918], [3.084, 9.78, 12.902], [2.032, 4.522, 6.032], [5.251, 5.177, 11.665], [6.208, 8.792, 9.973], [0.21, 8.219, 6.238], [8.967, 2.266, 9.734], [8.786, 9.761, 7.081], [3.548, 5.468, 9.717], [6.623, 9.384, 8.505], [3.448, 2.837, 9.25], [7.683, 5.137, 8.912], [2.596, 3.132, 17.193], [4.848, 4.446, 7.634], [6.923, 8.059, 6.156], [3.56, 4.6, 5.38], [10.359, 5.748, 9.605], [7.606, 0.983, 16.889], [0.083, 6.417, 8.145], [1.473, 0.002, 9.556], [8.781, 2.547, 8.105], [5.452, 9.872, 10.887], [3.513, 7.292, 15.827], [0.215, 6.911, 12.262], [3.651, 7.102, 11.878], [0.452, 0.403, 5.978], [3.192, 4.856, 14.128], [10.4, 6.648, 6.534], [6.131, 1.59, 6.659], [5.406, 9.455, 14.414], [7.782, 9.877, 12.921], [1.228, 3.154, 5.583], [2.901, 8.024, 17.092], [7.602, 1.926, 7.218], [0.953, 1.858, 6.544], [0.531, 6.74, 10.682], [5.069, 4.354, 6.027], [8.767, 5.762, 9.933], [5.38, 7.367, 9.898], [6.088, 2.452, 11.556], [2.431, 1.623, 7.154], [10.278, 2.245, 7.598], [1.579, 9.511, 12.505], [10.481, 2.696, 10.334], [3.51, 1.493, 8.346], [5.62, 2.829, 5.707], [5.017, 1.381, 7.812], [7.823, 8.358, 12.308], [6.366, 4.029, 11.332], [8.871, 6.285, 6.048], [4.455, 6.332, 10.744], [0.985, 1.528, 9.842], [7.275, 6.494, 6.389], [7.66, 4.263, 12.311], [10.364, -0.026, 14.773], [2.263, 4.556, 7.644], [8.531, 4.134, 7.974], [7.621, 8.413, 10.709], [10.399, 9.663, 6.911], [6.222, 5.468, 5.634], [3.064, 0.186, 9.155], [0.602, 0.692, 16.005], [7.186, 9.444, 6.97], [2.56, 9.771, 19.662], [4.331, 10.02, 24.346], [6.025, 6.499, 18.585], [7.792, 0.022, 18.805], [9.567, 2.373, 22.345], [7.827, 7.58, 24.301], [7.833, 10.023, 24.349], [6.078, 3.621, 23.929], [5.858, 2.468, 20.249], [7.83, 0.962, 22.824], [7.829, 4.486, 16.549], [9.259, 6.621, 18.365], [4.329, 2.327, 24.296], [2.425, 2.7, 20.258], [4.333, 6.207, 22.823], [9.58, -0.157, 22.535], [0.809, 3.754, 20.275], [4.328, 4.77, 24.354], [8.876, 3.7, 18.869], [2.573, 2.367, 22.344], [0.834, 4.767, 24.359], [9.575, 7.621, 22.343], [6.082, -0.156, 22.532], [7.806, 1.446, 20.594], [5.837, 5.169, 14.551], [6.194, 9.196, 18.488], [4.419, 5.271, 19.11], [7.794, 6.303, 20.632], [3.162, 7.119, 18.464], [6.083, 8.872, 23.921], [6.076, 2.37, 22.341], [7.708, 5.247, 18.387], [7.828, 4.772, 24.358], [9.766, 2.508, 20.26], [9.633, 1.261, 18.615], [0.824, 2.325, 24.299], [9.577, 3.622, 23.933], [6.308, 7.846, 20.11], [6.082, 5.091, 22.539], [4.603, 8.864, 20.463], [7.83, 6.21, 22.829], [6.264, 2.029, 14.169], [4.17, 3.744, 20.473], [2.584, 8.869, 23.922], [0.834, 6.204, 22.826], [4.725, 3.446, 14.577], [4.204, 6.418, 20.704], [2.589, 7.616, 22.337], [7.823, 2.329, 24.302], [4.337, 7.578, 24.294], [9.582, 5.095, 22.546], [2.561, 7.89, 20.301], [4.33, 0.958, 22.821], [9.611, 7.462, 20.226], [8.025, 8.95, 20.235], [8.977, 9.357, 17.555], [0.877, 1.232, 20.642], [0.839, 7.575, 24.293], [6.136, 4.042, 19.019], [2.582, 5.089, 22.536], [9.581, 8.874, 23.926], [2.848, 4.325, 18.259], [4.233, 1.201, 20.642], [0.832, 10.016, 24.352], [9.804, 7.592, 16.607], [4.459, 10.239, 19.008], [5.937, 1.165, 18.788], [2.578, -0.159, 22.533], [0.829, 0.957, 22.826], [2.58, 3.621, 23.929], [10.793, 8.892, 19.718], [6.083, 7.62, 22.337], [0.948, 10.368, 18.213], [3.474, 9.545, 17.311], [8.167, 5.627, 14.391], [4.89, 0.504, 12.751], [1.278, 3.332, 16.244], [8.989, 0.888, 14.68], [1.26, 8.229, 17.028], [0.381, 4.192, 9.804], [9.126, 2.571, 16.607], [6.778, 7.405, 13.123], [1.33, 3.759, 13.898], [3.95, 2.978, 16.314], [0.922, 6.605, 20.732], [9.792, 9.003, 15.036], [10.066, 6.007, 15.502], [9.324, 3.425, 14.404], [2.443, 1.855, 18.269], [7.822, 7.45, 15.839], [0.623, 0.064, 13.337], [8.234, 2.064, 12.827], [4.539, 7.019, 13.909], [7.354, 9.647, 15.457], [3.495, 2.31, 13.45], [9.193, 7.451, 12.568]]}, "run_times": ["melt and quench of 2 cells with the learned potential PET-MAD, 64 runs (168 atoms): 2,776 to 5,001 s each on 4 vCPUs (AMD EPYC, Intel Xeon).", "r²SCAN relaxation, 127 runs (168 atoms): 162 to 802 s each on 16 vCPUs (AMD EPYC, Intel Xeon).", "HSE06 single point, 4 runs (168 atoms): 509 to 933 s each on 16 vCPUs (AMD EPYC, Intel Xeon)."]}